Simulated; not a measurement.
{"material": "amorphous As₂₄Se₆₈Te₈", "family": "selector and phase-change alloys", "design": {"base": "Se", "second": "As", "second_percent": 24, "third": "Te", "third_percent": 8, "fourth": null, "fourth_percent": 0}, "nominal_atomic_percent": {"As": 24.0, "Se": 68.0, "Te": 8.0}, "method": "One cell of this glass, which learned potentials quenched from the melt and DFT then relaxed. One cell's values scatter about the glass's. The melts were cooled under a load, which was chosen to bring six trial glasses near their measured densities. So fast a quench leaves more disorder than a real glass has, and the composition may really crystallise or unmix. The cells were relaxed in r²SCAN+rVV10 at one k-point, without spin, first by VASP and then more tightly by our DFT code, which moved this cell's atoms by up to 0.47 Å. The density, the neighbours, the spectrum and HSE06's levels are our DFT code's, of the cells as it left them. The moduli, the formation energy and any dielectric constant are VASP's, of the cells as VASP had left them. A cell counts as relaxed if no force is over 0.15 eV/Å. A learned potential proposes how the ions follow a strain or a field, and directions in which it slides are pinned. That can leave one cell's modulus a fifth too high. The moduli are Voigt's averages, an upper bound. Neighbours are counted within 0.4 Å of the sum of their covalent radii but not across four-membered rings, and their means are over the atoms. The mean bond length averages each kind of bond's median. The formation energy is from the elements' crystals and molecules, whose runs had their own cutoff and k-meshes, with no correction. The electrons' responses are plain r²SCAN's. The spectrum is our DFT code's, of independent electrons on a 2×2×2 mesh, with the empty bands raised by HSE06's shift. Tauc's line is fitted where α is 100,000 to 400,000 per cm. The index is at 1550 nm, from that spectrum alone. The index leaves out the defects' absorption, below the Tauc gap or under 0.25 eV in r²SCAN. From that cut up to the foot of the range of Tauc's fit, or to 0.2 eV above the cut if that is higher, ε₂ is capped by a curve of Tauc's form, (1 − cut/E)², which is scaled to meet the spectrum there, so that ε₂ falls to zero with no step. That shape is a choice. The cut, and the share of ε₂ that the cap keeps, are the whole glass's. A nearly gapless cell's index can be a fifth from the others'. In plain r²SCAN this cell's gap is 0.30 eV at Γ, but 0.24 eV on the spectrum's mesh, so a gap at Γ overstates its band gap.", "check_against_measurements": {"summary": "Against measurements on chalcogenide films and glasses, this method's mean error, and its root-mean-square error in a change, were: density 3% low and 4% (32 cases, and 1 with no value); Young's modulus 14% low and 20% (32 cases); index 7% high and 11% (18 cases); dielectric constant κ 4% high and 24% (8 cases, and 2 with no value); Tauc gap 22% low and 29% (27 cases). Over amorphous materials of all sorts, they were 1% high and 2% for 50 bond lengths, and 1% high and 13% for 53 coordination numbers. Between like materials the Tauc gap did no better than predicting no change. There were too few cases to judge dielectric constant κ. No formation energy or thermal conductivity was compared. The check didn't have the cap on the spectrum, or our DFT code's relaxation, spectra and levels, so the errors with those are untested.", "properties": {"density": {"bar": "met", "least_change_taken_as_resolved": "10%"}, "Young's modulus": {"bar": "missed, with an error in a change of 20%, against a bar of 13% and 44% for predicting no change", "least_change_taken_as_resolved": "22%"}, "refractive index": {"bar": "missed, with an error in a change of 11%, against a bar of 3.5% and 22% for predicting no change", "least_change_taken_as_resolved": "13%"}, "mean bond length": {"bar": "missed, with an error in a change of 2.7% among films, against a bar of 2% and 22% for predicting no change", "least_change_taken_as_resolved": "4%"}, "mean coordination number": {"bar": "missed, with an error in a change of 13% (15% among films), against a bar of 10% and 69% for predicting no change", "least_change_taken_as_resolved": "17%"}}, "failed": {"Tauc gap, between like materials": "an error in a change of 29%, against a bar of 9% and 24% for predicting no change"}}, "atoms_in_the_cell": {"As": 24, "Se": 68, "Te": 8}, "density_g_per_cm3": 4.507, "youngs_modulus_gpa": null, "mean_coordination": 2.24, "mean_bond_length_angstrom": 2.436, "formation_energy_ev_per_atom": 0.029, "refractive_index": 2.907, "tauc_gap_ev": 1.358, "bulk_modulus_gpa": null, "shear_modulus_gpa": null, "hse06_gap_between_levels_at_gamma_ev": 0.538, "failures": ["It gave no response to a field. As VASP had left it, its gap in r²SCAN is under 0.25 eV, which is too narrow for a finite field."], "structure_from_the_learned_potential": {"cubic_cell_side_angstrom": 14.419, "positions_angstrom": {"As": [[1.717, 10.67, 2.899], [0.401, 0.231, 1.291], [12.957, 12.253, 8.718], [3.091, 0.596, 13.051], [2.166, 2.157, 4.705], [6.77, 10.485, 0.797], [1.492, 7.649, 5.05], [5.512, 1.769, 11.392], [8.78, 6.511, 9.997], [7.246, 8.698, 6.333], [8.34, 5.415, 6.749], [2.227, 9.112, 14.104], [13.403, 1.115, 9.929], [11.527, 6.071, 0.488], [6.307, 13.891, 6.504], [11.136, 2.601, 0.923], [4.199, 7.35, 11.854], [12.29, 5.517, 11.169], [11.345, 3.398, 7.702], [4.622, 3.644, 14.182], [10.694, 7.36, 6.761], [4.871, 11.145, 7.638], [0.714, 3.775, 8.161], [12.123, 10.662, 10.406]], "Se": [[8.535, 12.323, 4.253], [3.527, 9.577, 1.715], [8.775, 5.273, 4.366], [3.636, 9.287, 8.577], [5.925, 12.967, 13.349], [10.783, 8.203, 1.379], [6.644, 12.865, 1.175], [10.878, 4.221, 4.451], [3.608, 12.662, 13.442], [5.184, 1.181, 5.218], [9.622, 8.683, 13.745], [0.722, 0.68, 13.354], [5.563, 6.376, 8.48], [6.133, 9.567, 4.329], [0.868, 2.562, 10.228], [7.412, 3.249, 11.545], [10.528, 7.91, 9.119], [11.487, 1.177, 6.809], [1.608, 14.208, 4.577], [13.212, 12.151, 11.905], [2.184, 5.495, 9.008], [14.219, 2.384, 4.258], [12.654, 7.659, 12.219], [4.173, 12.344, 9.643], [3.992, 1.402, 0.656], [12.521, 14.299, 0.857], [14.033, 6.483, 5.977], [7.06, 3.396, 13.854], [13.71, 0.971, 7.476], [7.938, 9.704, 2.773], [6.04, 4.75, 6.83], [9.624, 1.283, 13.984], [5.076, 1.814, 9.05], [4.292, 7.738, 6.969], [9.535, 9.083, 5.572], [5.525, 3.876, 2.862], [2.51, 2.541, 7.089], [6.834, 2.827, 4.568], [11.507, 2.638, 10.024], [11.249, 14.357, 12.78], [9.987, 5.548, 11.905], [12.885, 3.935, 12.961], [6.462, 7.306, 12.739], [1.008, 11.296, 14.378], [12.713, 11.27, 5.039], [3.625, 9.698, 12.248], [0.222, 8.799, 3.293], [9.863, 11.53, 10.407], [13.019, 5.627, 2.326], [12.286, 13.399, 4.246], [3.543, 6.485, 13.944], [3.967, 3.552, 11.874], [0.615, 11.114, 8.31], [2.235, 5.567, 4.131], [12.802, 8.535, 6.6], [8.946, 3.295, 7.685], [3.617, 12.906, 4.31], [2.793, 10.842, 5.073], [11.49, 11.201, 7.069], [0.42, 8.204, 11.468], [7.189, 10.539, 7.951], [9.695, 4.633, 1.049], [6.995, 0.49, 8.578], [8.583, 14.103, 5.867], [7.702, 8.403, 11.07], [13.23, 10.77, 13.827], [0.386, 2.607, 1.974], [8.923, 10.848, 14.165]], "Te": [[0.499, 6.635, 0.941], [10.439, 1.851, 3.407], [0.396, 7.325, 9.058], [10.152, 14.078, 10.356], [10.366, 13.146, 2.542], [4.647, 6.185, 3.37], [0.882, 4.721, 13.355], [2.163, 13.189, 8.329]]}}, "structure_relaxed_by_dft": {"cubic_cell_side_angstrom": 14.45, "positions_angstrom": {"As": [[1.642, 10.7, 2.893], [0.348, 0.186, 1.475], [13.012, 12.236, 8.729], [3.06, 0.736, 13.099], [2.134, 2.27, 4.812], [6.753, 10.59, 0.85], [1.485, 7.576, 4.8], [5.411, 1.782, 11.203], [8.774, 6.463, 10.034], [7.265, 8.584, 6.255], [8.361, 5.415, 6.687], [2.272, 9.221, 14.116], [13.422, 1.16, 10.053], [11.235, 6.034, 0.5], [6.357, 13.91, 6.526], [11.274, 2.354, 0.955], [4.244, 7.387, 11.875], [12.281, 5.614, 11.382], [11.482, 3.503, 7.655], [4.865, 3.788, 14.011], [10.73, 7.275, 6.764], [4.864, 10.953, 7.615], [0.748, 3.873, 8.458], [12.109, 10.717, 10.468]], "Se": [[8.595, 12.273, 4.402], [3.46, 9.515, 1.793], [8.81, 5.241, 4.288], [3.518, 9.118, 8.468], [6.124, 13.307, 13.499], [10.609, 8.192, 1.413], [6.708, 12.974, 1.31], [10.974, 4.317, 4.36], [3.829, 12.872, 13.381], [5.183, 1.121, 5.175], [9.558, 8.731, 13.755], [0.704, 0.648, 13.575], [5.579, 6.145, 8.573], [6.047, 9.659, 4.412], [1.05, 2.356, 10.327], [7.484, 3.035, 11.259], [10.547, 7.841, 9.14], [11.737, 1.28, 6.794], [1.572, 14.349, 4.835], [13.302, 12.219, 11.888], [2.098, 5.621, 9.454], [14.234, 2.557, 4.315], [12.775, 7.633, 12.797], [4.23, 12.231, 9.588], [3.953, 1.726, 0.587], [12.492, 14.399, 0.938], [14.153, 6.412, 5.94], [7.167, 3.018, 13.574], [13.888, 1.062, 7.642], [7.833, 9.632, 2.797], [6.09, 4.617, 6.821], [9.637, 1.122, 14.11], [4.879, 1.759, 8.848], [4.32, 7.473, 7.031], [9.585, 9.048, 5.589], [5.62, 3.846, 2.798], [2.583, 3.336, 6.97], [6.826, 2.79, 4.585], [11.66, 2.83, 10.021], [11.206, 14.342, 12.691], [9.95, 5.55, 12.005], [12.96, 3.92, 12.996], [6.485, 7.278, 12.804], [1.247, 11.504, 14.258], [12.716, 11.254, 5.133], [3.723, 9.739, 12.294], [0.098, 8.863, 3.296], [9.836, 11.575, 10.477], [13.056, 5.622, 2.112], [12.33, 13.398, 4.348], [3.463, 6.553, 13.953], [4.067, 3.736, 11.773], [0.634, 11.081, 8.351], [2.127, 5.622, 3.482], [12.898, 8.413, 6.619], [9.089, 3.307, 7.611], [3.536, 13.005, 4.389], [2.664, 10.938, 5.079], [11.502, 11.138, 7.15], [0.233, 8.425, 11.554], [7.154, 10.282, 7.997], [9.577, 4.547, 1.093], [6.931, 0.584, 8.578], [8.657, 14.078, 5.992], [7.687, 8.369, 11.096], [13.435, 11.036, 13.933], [0.346, 2.567, 2.03], [8.918, 10.901, 14.249]], "Te": [[0.371, 6.64, 0.628], [10.482, 1.896, 3.457], [0.238, 7.364, 9.254], [10.157, 14.102, 10.345], [10.336, 13.177, 2.707], [4.658, 6.124, 3.244], [0.953, 4.732, 13.191], [2.236, 13.132, 8.323]]}}, "structure_as_vasp_had_left_it": {"cubic_cell_side_angstrom": 14.476, "positions_angstrom": {"As": [[1.703, 10.663, 2.873], [0.327, 0.079, 1.461], [13.041, 12.299, 8.739], [3.039, 0.573, 13.129], [2.151, 2.135, 4.79], [6.811, 10.579, 0.812], [1.487, 7.636, 4.947], [5.473, 1.782, 11.404], [8.751, 6.585, 9.997], [7.292, 8.706, 6.282], [8.351, 5.495, 6.652], [2.309, 9.016, 14.125], [13.369, 1.147, 10.038], [11.513, 6.145, 0.454], [6.43, 13.975, 6.65], [11.147, 2.552, 0.804], [4.346, 7.366, 11.85], [12.247, 5.754, 11.223], [11.455, 3.547, 7.718], [4.59, 3.666, 14.23], [10.738, 7.356, 6.732], [4.89, 11.09, 7.647], [0.771, 3.805, 8.36], [12.153, 10.741, 10.457]], "Se": [[8.6, 12.388, 4.409], [3.513, 9.468, 1.733], [8.756, 5.261, 4.258], [3.602, 9.249, 8.561], [6.015, 13.107, 13.372], [10.642, 8.137, 1.534], [6.691, 12.974, 1.148], [10.937, 4.367, 4.311], [3.706, 12.715, 13.422], [5.201, 1.138, 5.324], [9.606, 8.671, 13.9], [0.672, 0.566, 13.581], [5.622, 6.301, 8.544], [6.087, 9.687, 4.381], [0.918, 2.423, 10.352], [7.377, 3.263, 11.569], [10.549, 7.927, 9.095], [11.683, 1.354, 6.766], [1.583, 14.244, 4.773], [13.292, 12.214, 11.944], [2.194, 5.542, 9.29], [14.282, 2.494, 4.295], [12.74, 7.792, 12.484], [4.213, 12.358, 9.625], [3.972, 1.425, 0.636], [12.52, 14.303, 0.914], [14.132, 6.463, 5.97], [7.024, 3.367, 13.878], [13.828, 1.075, 7.609], [7.905, 9.773, 2.816], [6.076, 4.713, 6.832], [9.541, 1.187, 14.084], [5.051, 1.843, 9.04], [4.337, 7.643, 7.039], [9.599, 9.146, 5.573], [5.528, 3.77, 2.881], [2.62, 2.917, 7.069], [6.826, 2.8, 4.661], [11.563, 2.76, 10.046], [11.152, 14.401, 12.766], [9.939, 5.608, 11.913], [12.915, 4.091, 12.933], [6.58, 7.379, 12.807], [1.122, 11.267, 14.328], [12.78, 11.337, 5.13], [3.668, 9.676, 12.267], [0.172, 8.814, 3.26], [9.866, 11.573, 10.502], [13.165, 5.566, 2.155], [12.363, 13.487, 4.379], [3.619, 6.526, 13.955], [3.924, 3.592, 11.948], [0.641, 11.147, 8.357], [2.181, 5.555, 3.926], [12.902, 8.497, 6.638], [9.057, 3.409, 7.643], [3.593, 12.955, 4.391], [2.748, 10.872, 5.066], [11.553, 11.192, 7.14], [0.361, 8.348, 11.484], [7.203, 10.456, 7.986], [9.74, 4.62, 0.904], [7.068, 0.634, 8.692], [8.7, 14.18, 6.009], [7.746, 8.511, 11.11], [13.342, 10.942, 13.933], [0.375, 2.478, 2.012], [9.002, 10.879, 14.289]], "Te": [[0.629, 6.486, 0.806], [10.54, 1.965, 3.358], [0.379, 7.335, 9.135], [10.163, 14.109, 10.38], [10.414, 13.231, 2.7], [4.653, 6.078, 3.304], [0.881, 4.786, 13.111], [2.219, 13.208, 8.308]]}}, "notes_on_the_results": {"why_null": "Values of youngs_modulus_gpa, bulk_modulus_gpa and shear_modulus_gpa that aren't known to be sound are left out."}, "run_times": ["melt and quench on a learned NEP in LAMMPS, and an anneal on PET-MAD-S 1.6, 6 runs (100 atoms): 1,035 to 1,100 s each on 4 vCPUs (AMD EPYC).", "r²SCAN+rVV10 relaxation in our DFT code, 6 runs (100 atoms): 114 to 777 s each on 8 vCPUs (AMD EPYC, Intel Xeon).", "r²SCAN optical spectrum and HSE06 levels in our DFT code, 6 runs (100 atoms): 113 to 156 s each on 16 vCPUs (AMD EPYC)."]}